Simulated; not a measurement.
{"formula": "HfNiSi", "space_group": "Pnma", "property": "relaxed structure and formation energy", "method": {"name": "r²SCAN", "program": "dft", "known_error": "On alloys and other crystals with few anions or none in our tests, it missed measured formation enthalpies by 0.05 eV per atom and volumes by 1.5% on average. Its competing phases and elements may have used one too. Put on one zero, their energies agreed within 0.13 meV per atom in nine of ten, but about one magnetic run in fifty ended in another state."}, "notes": ["The values with spin–orbit coupling rest on a further run, with no atom moved. All the others leave it out.", "The hull is built from a list of measured and predicted phases of these elements, in the same method. Most of those were relaxed by a learned potential and then loosely by DFT, which in a few left the potential's cell as it was.", "In our tests the cohesive energies of 22 transition metals missed by 0.4 eV per atom on average, and a compound carries its elements' errors in proportion.", "The states at the Fermi level are averaged over about 0.1 eV.", "The formation energy is relative to hcp Hf, ferromagnetic fcc Ni and diamond Si."], "caution": "Some of these results are doubtful; see the notes after them.", "structure": {"cell": {"a": 6.393, "b": 3.771, "c": 7.18}, "sites": [["Hf", "4c", 0.0166, 0.25, 0.1856], ["Ni", "4c", 0.1399, 0.25, 0.5616], ["Si", "4c", 0.2725, 0.25, 0.8859]], "relaxed_in": "r²SCAN", "before_relaxation": {"source": "a calculated one from the Materials Project", "space_group": "Pnma", "cell": {"a": 6.385, "b": 3.766, "c": 7.173}, "sites": [["Hf", "4c", 0.0169, 0.25, 0.1853], ["Ni", "4c", 0.14, 0.25, 0.5614], ["Si", "4c", 0.2722, 0.25, 0.8852]]}}, "values": {"formation_energy_eV_per_atom": -0.912, "energy_above_hull_meV_per_atom": 0, "cohesive_energy_eV_per_atom": 6.14, "band_gap_eV": 0.0, "states_at_fermi_level_per_eV_per_atom": 0.12, "unenhanced_sommerfeld_coefficient_mJ_per_K2_per_mol_of_atoms": 0.29, "density_g_per_cm3": 10.18, "volume_Å3_per_atom": 14.42, "magnetic_order": "none", "formation_energy_with_spin_orbit_eV_per_atom": -0.912, "band_gap_with_spin_orbit_eV": 0.0, "states_at_fermi_level_with_spin_orbit_per_eV_per_atom": 0.13, "dimensions_of_bonding": 3, "is_polar": false, "nearest_neighbours_Å": {"Ni–Si": 2.34, "Hf–Si": 2.69}, "neighbours": {"Hf": "5 Si (2 at 2.69, 1 at 2.70 and 2 at 2.73 Å), 6 Ni at 2.80 to 3.03 Å and 4 Hf (2 at 3.27 and 2 at 3.33 Å)", "Ni": "4 Si (2 at 2.34, 1 at 2.38 and 1 at 2.48 Å), 2 Ni at 2.75 Å and 6 Hf at 2.80 to 3.03 Å", "Si": "4 Ni (2 at 2.34, 1 at 2.38 and 1 at 2.48 Å) and 5 Hf (2 at 2.69, 1 at 2.70 and 2 at 2.73 Å)"}, "shortest_distances_of_other_pairs_Å": {"Si–Si": 3.75}, "lowest_mixture_of_other_formulas": [{"formula": "Hf3Ni2Si3", "space_group": "Cmcm", "share_of_atoms": 0.721, "formation_energy_eV_per_atom": -0.904, "structure_is_from": "the Materials Project"}, {"formula": "Hf6Ni16Si7", "space_group": "Fm-3m", "share_of_atoms": 0.261, "formation_energy_eV_per_atom": -0.794, "structure_is_from": "the Materials Project"}, {"formula": "HfNi", "space_group": "Cmcm", "share_of_atoms": 0.018, "formation_energy_eV_per_atom": -0.5, "structure_is_from": "the Materials Project"}], "energy_above_that_mixture_meV_per_atom": -44}, "notes_on_the_results": {"notes": ["DFT reaches this structure both by itself and after a learned potential has taken the relaxation's first steps. No distortion of lower symmetry was looked for, except any that an order of spins or orbitals brings, so the crystal may be unstable against one.", "Learned potentials relaxed some other structures of this formula and put them higher, and DFT didn't calculate them, so one may still be lower.", "No lower state came from starting with parallel spins.", "It has no gap, as the valence and conduction bands overlap, by at least 0.32 eV.", "With spin–orbit coupling it has no gap, as the valence and conduction bands overlap by at least 0.31 eV. Without it there is none, as they overlap by at least 0.32 eV. The two overlaps come from different k-points, so a change in them needn't all be the coupling's."]}, "run_times": {"relaxation_and_ground_state": ["r²SCAN single point, 6 runs (12 atoms): from 16 s (200 k-points, light settings) to 38 s (500 k-points) on 4 vCPUs (AMD EPYC), summing to 2.5 min.", "r²SCAN relaxation (12 atoms, 224 k-points, 8 steps): 17 s on 16 vCPUs (AMD EPYC).", "r²SCAN relaxation (12 atoms, 90 k-points, 4 steps): 21 s on 4 vCPUs (AMD EPYC).", "r²SCAN single point with band energies, 2 runs (12 atoms, 270 k-points): 12 s (bands at 246 k-points) and 20 s (bands at 692 k-points) on 16 vCPUs (AMD EPYC).", "r²SCAN single point with band energies, 2 runs (12 atoms, 270 k-points): 16 s (bands at 14 k-points) and 17 s (bands at 18 k-points) on 4 vCPUs (AMD EPYC).", "r²SCAN single point with density of states (12 atoms, 108 k-points, 864-point k-mesh for the density of states): 8 s on 16 vCPUs (AMD EPYC).", "r²SCAN+SOC single point with density of states (12 atoms, 108 k-points, 864-point k-mesh for the density of states): 2.6 min on 16 vCPUs (AMD EPYC).", "r²SCAN+SOC single point with band energies (12 atoms, 108 k-points, bands at 16 k-points): 25 s on 16 vCPUs (AMD EPYC).", "Together these used 77 vCPU-minutes."]}}